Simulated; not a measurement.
{"formula": "Ba3Pt", "space_group": "Cmcm", "property": "Bader charges", "method": {"name": "r²SCAN+rVV10, with Bader's analysis of the density", "program": "our DFT code", "known_error": "In our tests on over 100 crystals, our DFT code's and VASP's mean charges of an element differed by 0.01 e in the median, and by about 0.3 e at most, in perchlorates, where our DFT code's match a calculation with all the electrons."}, "notes": ["Sites are numbered by element in the order of the structure's list, and are given only where an element's atoms differ by 0.05 e or more.", "A Bader charge is not an oxidation state: in a salt it's usually smaller, and in an alloy it also counts how the atoms share the space.", "Our own script averages the atoms' charges, and gives any maximum of the density on a bond between two like atoms of a non-metal or metalloid to those atoms.", "Electrons between the atoms, as in an electride, count as an atom's unless the density has a maximum there.", "The values leave out spin–orbit coupling."], "caution": "The crystal's structure or ground state is in some doubt; see the notes after the results.", "values": {"mean_charges_e": {"Ba": 0.68, "Pt": -2.04}, "charges_of_unlike_sites_e": {"Ba1": 0.53, "Ba2": 0.75}, "mean_basin_volumes_Å3": {"Ba": 43.3, "Pt": 44.0}}, "structure": {"cell": {"a": 4.375, "b": 14.786, "c": 10.746}, "sites": [["Ba", "4c", 0, 0.093, 0.25], ["Ba", "8f", 0, 0.3497, 0.075], ["Pt", "4c", 0, 0.7404, 0.25]], "relaxed_in": "r²SCAN+rVV10", "starting_structure": "a calculated one from the Open Quantum Materials Database"}, "ground_state": {"method": "r²SCAN+rVV10", "program": "our DFT code", "energy_above_hull_meV_per_atom": 63, "magnetic_order": "none"}, "notes_on_the_results": {"notes": ["The remaining notes are on the crystal's structure and ground state.", "The crystal lies 63 meV per atom above another structure of this formula, one from our own calculations in space group R-3."]}, "run_times": {"this_property": ["Our DFT code, r²SCAN+rVV10 single point with Bader charges (8 atoms, 288 k-points): 10 s on 16 vCPUs (AMD EPYC)."]}}